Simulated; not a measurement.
{"formula": "TlCu2MnCl8", "space_group": "P-1", "property": "magnetic ground state among collinear orders", "method": {"name": "r²SCAN+U+rVV10 (U = 1.7 eV on Mn)", "program": "dft", "known_error": "On oxides and halides with a U in our tests, it told rightly whether a magnet has a net moment or is an antiferromagnet in 158 of 184, missed measured ordered moments by 0.3 μB on average, and gave an order to 10 of 11 that really have none. Its competing phases and elements may have used any of our builds. Put on one zero, their energies agreed within 0.13 meV per atom in nine of ten, but about one magnetic run in fifty ended in another state."}, "notes": ["The moments are spins alone, and a site's is that within a sphere whose radius is about 0.4 of its atom's shortest bond.", "A label such as Cl1 counts that element's sites, in the structure's order.", "The values with spin–orbit coupling rest on a further run, with no atom moved and the spins started along c. All the others leave it out.", "r²SCAN binds monovalent Cu in halides too weakly against divalent Cu and the metal, by 0.3 to 0.5 eV for each Cu atom in our tests against measurement. So it makes the real CuCl, CuBr and CuI unstable, and halides with less Cu too stable."], "caution": "Some of these results are doubtful; see the notes after them.", "values": {"magnetic_order": "antiferromagnetic", "kind_of_order_is_decided_in_this_method": true, "net_moment_μB_per_formula_unit": 0.0, "site_moments_μB": {"Cu": [0.58, -0.58], "Mn": [3.77, -3.77], "Cl1": [0.05, -0.05], "Cl2": [0.11, -0.11], "Cl3": [0.12, -0.12], "Cl4": [0.16, -0.16]}, "with_spin_orbit": {"sizes_of_spin_moments_μB": {"Cu": 0.58, "Mn": 3.77, "Cl": {"from": 0.05, "to": 0.16}}}, "without_it_on_the_same_k_points": {"sizes_of_spin_moments_μB": {"Cu": 0.58, "Mn": 3.77, "Cl": {"from": 0.05, "to": 0.16}}}, "list_of_orders": [{"order": "the ground state's order (spins opposed in all of the Cu–Mn pairs at 3.21 Å, none of the Cu–Cu pairs at 3.38 Å, none of the Cu–Mn pairs at 4.47 Å and all of the Cu–Cu pairs at 6.22 Å)", "energy_meV_per_magnetic_atom": -5.7}, {"order": "spins opposed in all of the Cu–Mn pairs at 3.21 Å, none of the Cu–Cu pairs at 3.38 Å, all of the Cu–Mn pairs at 4.47 Å and all of the Cu–Cu pairs at 6.22 Å", "energy_meV_per_magnetic_atom": -4.6}, {"order": "spins opposed in all of the Cu–Mn pairs at 3.21 Å, all of the Cu–Cu pairs at 3.38 Å, all of the Cu–Mn pairs at 4.47 Å and all of the Cu–Cu pairs at 6.22 Å", "energy_meV_per_magnetic_atom": -2.4}, {"order": "Cu opposed to Mn (spins opposed in all of the Cu–Mn pairs at 3.21 Å, none of the Cu–Cu pairs at 3.38 Å, all of the Cu–Mn pairs at 4.47 Å and none of the Cu–Cu pairs at 6.22 Å)", "energy_meV_per_magnetic_atom": -0.8}, {"order": "parallel spins", "energy_meV_per_magnetic_atom": 0}]}, "structure": {"cell": {"a": 5.795, "b": 6.274, "c": 8.512, "alpha": 72.37, "beta": 77.05, "gamma": 85.3}, "sites": [["Tl", "1a", 0, 0, 0], ["Cu", "2i", 0.5465, 0.5028, 0.7963], ["Mn", "1g", 0, 0.5, 0.5], ["Cl", "2i", 0.1337, 0.5148, 0.7667], ["Cl", "2i", 0.2688, 0.7676, 0.3278], ["Cl", "2i", 0.2916, 0.2377, 0.4541], ["Cl", "2i", 0.4805, 0.2409, 0.056]], "relaxed_in": "r²SCAN+U+rVV10 (U = 1.7 eV on Mn)", "starting_structure": "a calculated one from the Alexandria database"}, "ground_state": {"method": "r²SCAN+U+rVV10", "program": "dft", "energy_above_hull_meV_per_atom": 79}, "notes_on_the_results": {"notes": ["By their coarse meshes of k-points, the list's energies can be several meV off.", "The crystal's relaxation moved far from the starting structure.", "Spins are opposed in all of the Cu–Mn pairs at 3.21 Å and in none of the Cu–Cu pairs at 3.38 Å. The spins form (−1 1 1) layers 0.9 to 1.9 Å apart, three up and three down.", "This is the lowest state found from 20 collinear starts. The list's distances and energies, per Cu or Mn atom, are from rougher runs with fewer k-points, on the structure relaxed from parallel spins. With the two compared states relaxed and with the full k-points, this state lies 6.0 meV per Cu or Mn atom below parallel spins. The list leaves out further states, from −2.3 up. In the list, the state at −0.8 is a metal.", "The electrons with a U may settle in several states, and this is the lowest that a search found in this cell.", "The crystal has moments on Cu, which has no U, and in our tests on such compounds the gap in r²SCAN+U+rVV10 was typically a third of HSE06's."]}}